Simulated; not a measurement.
{"formula": "TlScSnF6", "space_group": "P3", "property": "relaxed structure and formation energy", "method": {"name": "r²SCAN", "program": "our DFT code", "known_error": "On layered and molecular crystals in our tests, it missed measured formation enthalpies by 0.09 eV per atom on average, and without dispersion forces made volumes 4% too large. Its competing phases and elements may have used any of our builds. Put on one zero, their energies agreed within 0.13 meV per atom in nine of ten, but about one magnetic run in fifty ended in another state."}, "notes": ["The values with spin–orbit coupling rest on a further run, with no atom moved. All the others leave it out. In our tests on six compounds, our DFT code and VASP differed by 0.01 eV per atom on average in the coupling's effect on the formation energy.", "The hull is built from a list of measured and predicted phases of these elements, in the same method. Most of those were relaxed by a learned potential and then loosely by DFT, which in a few left the potential's cell as it was.", "In our tests the cohesive energies of 22 transition metals missed by 0.4 eV per atom on average, and a compound carries its elements' errors in proportion.", "Without spin–orbit coupling, which lowers free atoms of Tl, Pb, Bi and Po, the cohesive energy is too high.", "A label such as F1 counts that element's sites, in the structure's order.", "Our list of phases has no other structure of this formula, so none was compared.", "The gap of a halide in r²SCAN is typically 25 to 35% too narrow, by our tests.", "With spin–orbit coupling a gap in r²SCAN is usually too narrow, so it needn't be nearer the real one than the gap without."], "structure": {"cell": {"a": 5.994, "c": 5.048}, "sites": [["Tl", "1a", 0, 0, 0], ["Sc", "1b", "1/3", "2/3", 0.4274], ["Sn", "1c", "2/3", "1/3", 0.4904], ["F", "3d", 0.1278, 0.7786, 0.631], ["F", "3d", 0.4788, 0.0139, 0.2161]], "relaxed_in": "r²SCAN", "before_relaxation": {"source": "a calculated one from the Alexandria database", "space_group": "P3", "cell": {"a": 6.077, "c": 5.338}, "sites": [["Tl", "1a", 0, 0, 0], ["Sc", "1b", "1/3", "2/3", 0.453], ["Sn", "1c", "2/3", "1/3", 0.512], ["F", "3d", 0.0939, 0.7323, 0.6543], ["F", "3d", 0.4434, 0.0017, 0.2496]]}}, "values": {"formation_energy_eV_per_atom": -3.081, "energy_above_hull_meV_per_atom": 65, "cohesive_energy_eV_per_atom": 4.71, "band_gap_eV": 4.9, "gap_is_direct": false, "least_direct_gap_eV": 5.03, "density_g_per_cm3": 5.1, "volume_Å3_per_atom": 17.45, "magnetic_order": "none", "formation_energy_with_spin_orbit_eV_per_atom": -3.055, "band_gap_with_spin_orbit_eV": 4.72, "least_direct_gap_with_spin_orbit_eV": 4.85, "dimensions_of_bonding": 2, "is_polar": true, "nearest_neighbours_Å": {"Sc–F": 1.96, "Sn–F": 2.17, "Tl–F": 2.61}, "neighbours": {"Tl": "6 F (3 at 2.61 and 3 at 3.03 Å) [3 more F at 3.35 Å]", "Sc": "6 F (3 at 1.96 and 3 at 2.10 Å) [ScF₆ octahedron, angles 81 to 97°]", "Sn": "6 F (3 at 2.17 and 3 at 2.81 Å) [SnF₃ trigonal pyramid; 3 more F at 3.35 Å]", "F1": "1 Sc at 1.96 Å, 1 Tl at 2.61 Å and 1 Sn at 2.81 Å", "F2": "1 Sc at 2.10 Å, 1 Sn at 2.17 Å (Sc–F–Sn 109°) and 1 Tl at 3.03 Å"}, "shortest_distances_of_other_pairs_Å": {"Sc–Sn": 3.48}, "lowest_mixture_of_other_formulas": [{"formula": "TlSc2F7", "space_group": "Cmmm", "share_of_atoms": 0.556, "formation_energy_eV_per_atom": -3.82, "structure_is_from": "Alexandria"}, {"formula": "TlSnF3", "space_group": "Cc", "share_of_atoms": 0.278, "formation_energy_eV_per_atom": -2.239, "structure_is_from": "the Materials Project"}, {"formula": "SnF2", "space_group": "Pbcn", "share_of_atoms": 0.167, "formation_energy_eV_per_atom": -2.406, "structure_is_from": "our own calculations"}], "energy_above_that_mixture_meV_per_atom": 65}, "notes_on_the_results": {"notes": ["DFT reaches this structure both by itself and after a learned potential has taken the relaxation's first steps. No distortion of lower symmetry was looked for, except any that an order of spins or orbitals brings, so the crystal may be unstable against one.", "Through its 6 F, Tl shares corners with 6 Sc and 6 Sn. Through its 6 F, Sc shares edges with 3 Sn, and corners with 6 Tl. Through its 6 F, Sn shares edges with 3 Sc, and corners with 6 Tl.", "The strongest bonds, judged by their lengths, form layers, and the shortest contact between those is Tl–F at 3.03 Å.", "The formation energy is relative to hcp Tl, hcp Sc (ferromagnetic in r²SCAN, unlike the real metal; the moments lower that metal by about 40 meV per Sc atom), grey Sn and F₂ molecules.", "The SnF₂ in the mixture lies 4 meV per atom below a measured form, which is in space group C2/c (COD 1523455).", "No moments survive from a start with parallel spins.", "The band gap is indirect, from a point near k = (0.65, −0.33, 0.47) to a point near k = (0.67, −0.33, 0.02). The least direct gap lies at a point near k = (0.67, −0.33, 0.02). Here k is in the reciprocal axes of the conventional cell."]}, "run_times": {"relaxation_and_ground_state": ["The learned potential PET-MAD, first guess at the structure, which DFT may not use (9 atoms): 13 s on 4 vCPUs (AMD EPYC).", "Our DFT code, r²SCAN single point, 3 runs (9 atoms): from 12 s (4×4×4 k-mesh) to 14 s (80 k-points, spin-polarised) on 4 vCPUs (Intel Xeon), summing to 39 s.", "Our DFT code, r²SCAN relaxation, 3 runs (9 atoms): from 15 s (4×4×4 k-mesh, 3 steps) to 28 s (80 k-points, 9 steps) on 4 vCPUs (Intel Xeon), summing to 67 s.", "Our DFT code, r²SCAN relaxation (9 atoms, 300 k-points, 2 steps): 9 s on 16 vCPUs (Intel Xeon).", "Our DFT code, r²SCAN single point with band energies, 3 runs (9 atoms, 80 k-points): from 20 s (bands at 93 k-points) to 31 s (bands at 84 k-points) on 4 vCPUs (Intel Xeon), summing to 77 s.", "Our DFT code, r²SCAN+SOC single point with band energies, 2 runs (9 atoms, 4×4×4 k-mesh): 7 s (bands at 11 k-points) and 7 s (with a search for the band edges over many further k-points) on 16 vCPUs (Intel Xeon).", "Together these used 19 vCPU-minutes."]}}